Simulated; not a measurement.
{"formula": "Cs2ZnSn3Se8", "space_group": "P2_12_12_1", "property": "relaxed structure and ground state", "method": {"name": "PBEsol", "program": "dft", "in_general": "The crystal is relaxed with density functional theory in a plane-wave PAW code, using PBEsol, a GGA functional, with spin. DFT starts from a learned potential's guess (PET-MAD or PET-OMat) where that lies near the starting structure, and from the starting structure too where the guess goes far. A few collinear magnetic orders are tried wherever a moment survives, and the relaxation keeps the starting symmetry unless such an order lowers it. All this is at 0 K, for perfectly ordered crystals, without zero-point energy, spin–orbit coupling, a Hubbard U or long-range dispersion forces."}, "values": {"volume_Å3_per_atom": 32.09, "density_g_per_cm3": 4.88, "formation_energy_eV_per_atom": -0.648, "band_gap_eV": 1.04, "least_direct_gap_eV": 1.04, "magnetic_order": "none"}, "structure": {"cell": {"a": 7.792, "b": 12.556, "c": 18.368}, "sites": [["Cs", "4a", 0.2084, 0.1874, 0.1611], ["Cs", "4a", 0.251, 0.1236, 0.5521], ["Zn", "4a", 0.0154, 1.0013, 0.3453], ["Sn", "4a", 0.0024, 0.4887, 0.6487], ["Sn", "4a", 0.2175, 0.4276, 0.9851], ["Sn", "4a", 0.2456, 0.4471, 0.3193], ["Se", "4a", 0.0082, 0.1221, 0.9593], ["Se", "4a", 0.0123, 0.1243, 0.7451], ["Se", "4a", 0.0401, 0.8976, 0.2313], ["Se", "4a", 0.0458, 0.875, 0.4469], ["Se", "4a", 0.2305, 0.6221, 0.1571], ["Se", "4a", 0.2167, 0.3555, 0.8537], ["Se", "4a", 0.2329, 0.6266, 0.9511], ["Se", "4a", 0.2479, 0.134, 0.3534]], "relaxed_in": "PBEsol", "starting_structure": "a measured one from the Crystallography Open Database", "before_relaxation": {"space_group": "P2_12_12_1", "cell": {"a": 7.815, "b": 12.653, "c": 18.375}, "sites": [["Cs", "4a", 0.2308, 0.1818, 0.1561], ["Cs", "4a", 0.2489, 0.1285, 0.5534], ["Zn", "4a", 0.015, 0.9987, 0.3469], ["Sn", "4a", 0.0018, 0.4866, 0.6508], ["Sn", "4a", 0.2285, 0.4298, 0.9851], ["Sn", "4a", 0.2385, 0.4483, 0.3186], ["Se", "4a", 0.0099, 0.1189, 0.9552], ["Se", "4a", 0.0125, 0.1146, 0.7405], ["Se", "4a", 0.0327, 0.8893, 0.2356], ["Se", "4a", 0.0377, 0.8777, 0.4527], ["Se", "4a", 0.2321, 0.62, 0.1561], ["Se", "4a", 0.2399, 0.357, 0.8555], ["Se", "4a", 0.2422, 0.6245, 0.9492], ["Se", "4a", 0.2482, 0.1313, 0.3517]]}}, "measured": ["Measured at an unlisted temperature: a = 7.815 Å, b = 12.653 Å and c = 18.375 Å (Morris et al., Chemistry of Materials, 2013; COD 4001812). The relaxed volume is 1.1% smaller. In the measured cell, the relaxed fractional coordinates put every atom within 0.21 Å of its measured place."], "notes_on_the_results": {"notes": ["Relaxed Cs₂ZnSn₃Se₈: space group P2_12_12_1, 56 atoms in the primitive cell, 32.09 Å³ per atom, 4.88 g/cm³", "Neighbours: Cs1 has 10 Se at 3.61 to 4.45 Å, 2 Zn at 4.31 and 4.38 Å, 2 Sn at 4.38 and 4.42 Å and 1 Cs at 4.40 Å [2 more Se at 4.74 to 4.85 Å]. Cs2 has 9 Se at 3.65 to 4.02 Å. Zn has 4 Se (1 at 2.44, 1 at 2.46 and 2 at 2.47 Å) [ZnSe₄ tetrahedron, angles 99 to 119°]. Sn1, Sn2 and Sn3 have 4 Se at 2.49 to 2.60 Å [SnSe₄ tetrahedron, angles 96 to 118°]. Se1 and Se7 have 2 Sn at 2.56 to 2.60 Å (83 to 97° apart) and 3 Cs at 3.65 to 4.10 Å. Se2 and Se6 have 2 Sn at 2.55 to 2.59 Å (84 to 95° apart) and 2 Cs at 3.76 to 4.01 Å. Se3 and Se4 have 1 Zn at 2.46 to 2.47 Å, 1 Sn at 2.49 Å (Zn–Se–Sn 97°) and 3 Cs at 3.66 to 4.45 Å. Se5 has 1 Zn at 2.44 Å, 1 Sn at 2.51 Å (Zn–Se–Sn 108°) and 1 Cs at 3.73 Å. Se8 has 1 Zn at 2.47 Å, 1 Sn at 2.51 Å (Zn–Se–Sn 99°) and 2 Cs at 3.61 and 3.65 Å. The shortest Sn–Sn distance is 3.44 Å and Zn–Sn 3.71 Å.", "DFT ends in this structure both from the starting structure and from a learned potential's guess.", "Formation energy: −0.648 eV per atom, from bcc Cs (space group Im-3m), hcp Zn (space group P6_3/mmc), white Sn (space group I4_1/amd; PBEsol puts this form 26 meV per atom lower than grey Sn) and trigonal Se (space group P3_121).", "Magnetism: no moments survive from a start with parallel spins.", "Band gap (PBEsol): 1.04 eV, direct, at Γ."]}, "run_times": {"this_calculation": ["The learned potential PET-MAD, first guess at the structure, which DFT may not use (56 atoms): 26 s on 4 vCPUs (AMD EPYC).", "PBEsol single point, 3 runs (56 atoms): from 36 s to 2.3 min (both of those: 6 k-points, spin-polarised) on 16 vCPUs, summing to 4.0 min.", "PBEsol relaxation, 2 runs (56 atoms, 7 steps): 41 s (4 k-points) and 73 s (6 k-points) on 16 vCPUs.", "PBEsol single point with band energies, 2 runs (56 atoms, 6 k-points): 32 s (bands at 4 k-points) and 73 s (bands at 27 k-points) on 16 vCPUs (AMD EPYC).", "Together these used 2.1 vCPU-hours."]}}